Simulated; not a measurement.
{"formula": "TiFeNiPt", "space_group": "Pmmm", "property": "plasma frequency and Fermi velocity", "method": {"name": "r²SCAN", "program": "The DFT code and BoltzTraP2 26.3.1", "known_error": "In our tests on 28 metals, its plasma frequencies missed the measured ones by 13% in the median and were mostly too high, most of all in the magnets Fe and FeSn, at 1.7 and 2.6 times the measured."}, "notes": ["BoltzTraP2 interpolated the bands from 629 irreducible k-points. The sums over the Fermi surface are at 300 K, without spin–orbit coupling. The plasma frequency is Drude's, unscreened. All electrons are taken to have one mean free path λ, which isn't calculated. Correlations that make electrons heavier are left out.", "These are the figures of the magnetic order that is given, and can change much with that order.", "The remaining notes are on the crystal's structure and ground state.", "r²SCAN puts the magnetic metals Cr, Fe and Co too low in energy beside many of their compounds, so one that has been made can seem unstable, most of all where that element is among its competing phases.", "r²SCAN can give a metal moments that are too large, or that the real one lacks, and can choose the wrong order."], "structure": {"cell": {"a": 3.702, "b": 3.727, "c": 3.797}, "sites": [["Ti", "1a", 0, 0, 0], ["Fe", "1f", 0.5, 0.5, 0], ["Ni", "1d", 0.5, 0, 0.5], ["Pt", "1g", 0, 0.5, 0.5]], "relaxed_in": "r²SCAN", "starting_structure": "a calculated one from the Alexandria database"}, "values": {"plasma_frequency_eV": 3.76, "rms_fermi_velocity_1e5_m_per_s": 4.61, "resistivity_times_mean_free_path_1e-16_ohm_m2": 18.1, "lowest_plasma_frequency_eV": 3.72, "highest_plasma_frequency_eV": 3.82, "resistivity_times_mean_free_path_along_best_axis_1e-16_ohm_m2": 17.7, "resistivity_times_mean_free_path_along_worst_axis_1e-16_ohm_m2": 18.5, "spin_polarisation_of_current_percent": -46}, "ground_state": {"method": "r²SCAN", "program": "dft", "energy_above_hull_meV_per_atom": 30, "magnetic_order": "ferrimagnetic"}, "notes_on_the_results": {"notes": ["The plasma frequency is 3.82 eV along c, 3.73 along a and 3.72 along b, with a root mean square of 3.76.", "The resistivity times λ is 17.7 × 10⁻¹⁶ Ω m² along b, 18.0 along a and 18.5 along c, with a harmonic mean of 18.1.", "The mean plasma frequency is 1.96 eV for the majority spin and 3.21 eV for the minority spin, which add in squares. In these sums the two spins have 0.03 and 0.30 states per eV and atom, with root-mean-square velocities of 7.96 and 4.13 × 10⁵ m/s. With one relaxation time, the current's spin polarisation is 46%, in favour of the minority spin."]}, "run_times": {"this_property": ["r²SCAN single point with band energies, 3 runs (4 atoms, 4,056 k-points, spin-polarised): from 16 s (bands at 225 k-points) to 22 s (bands at 320 k-points) on 16 vCPUs (AMD EPYC), summing to 54 s.", "BoltzTraP2, band interpolation and Boltzmann transport, 2 runs (4 atoms, 9 bands): 17 s (225 irreducible k-points) and 20 s (629 irreducible k-points) on 4 vCPUs (Intel Xeon).", "Together these used 17 vCPU-minutes."]}}